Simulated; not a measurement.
{"formula": "MgO", "space_group": "Fm-3m", "property": "a dopant's or impurity's charge states, levels and formation energy", "of": {"defect": "Al on Mg's site"}, "series": ["Guests on Mg's site in MgO (Fm-3m)", "Al on Mg's site in different crystals"], "results": {"r²SCAN": {"method": {"name": "r²SCAN supercell at one k-point, searched from several starting structures in PBEsol, corrected for its size, and set against HSE06's band edges, with the energies of the states that are stable or nearly so from a larger supercell of 160 atoms", "program": "VASP 6.6.1 for the supercells and the alignment of the band edges, and our DFT code for the host's permittivities, gap in HSE06 and competing phases, with our own scripts for the search, the relaxations and the size correction", "known_error": "As it's run here, 16 levels of single donors were 0.12 eV from measured ones on average, or 39% of their mean depth. It gave no value for 4 more, which may be the harder ones. The tests of the method as it's run here weren't blind: the calculation, and our rules for which values count, were refined after results on those cases had been seen, though nothing was fitted to them. With earlier builds and no larger supercell, a blind test missed our pass mark on 20 donors, whose depths were 0.15 eV from measured ones on average (75% of the mean depth). Formation energies were checked only for 8 interstitial 3d metals in Si, and were 0.43 eV (16%) from measured ones on average, and mostly too low.", "formation_energies": "They are VASP's, all lowered by 0.05 eV, which is our DFT code's difference from it on single points at a charge of +1, each with its own elements. That is because VASP's PAW files here are lighter."}, "values": {"host_band_gap_in_HSE06_eV": 6.54, "stable_charges": [1, 0], "transition_levels": [{"charges": "+1/0", "rests_on": "a hydrogen-like model with r²SCAN's band mass", "above_valence_band_eV": 6.49, "below_conduction_band_eV": 0.05, "kind": "shallow donor"}], "formation_energy_with_fermi_level_at_valence_band_top_eV": {"+1": -4.04, "0": 2.45}, "formation_energy_with_fermi_level_in_mid_gap_eV": -0.77, "growth_for_these_energies": {"favours_the_defect": "most", "chemical_potentials_from_elements_at_0_K_eV": {"Al": 0.0, "Mg": -0.34}, "in_equilibrium_with": ["elemental Al", "solid MgAl₂O₄ from the Materials Project"]}}, "bader_charges": {"method": "Bader's partition of r²SCAN's density in our DFT code, on VASP's structures and spins, in units of e. They are usually much smaller than formal charges.", "by_the_cell's_charge": {"+1": {"guest": 2.58, "atom_that_it_replaces": 1.74, "nearest_neighbours": [{"element": "O", "count": 6, "mean_charge": -1.75, "in_the_perfect_crystal": -1.74}]}}}, "second_code": {"method": "Our DFT code repeated the stable states in r²SCAN as single points on VASP's structures and spins, with its own PAW files and its own energies of the elements. It then searched each for a lower electronic state, with the spin free and the atoms held. The structures, the band edges, any change in a larger supercell and any hydrogen-like estimate are taken from the first calculation, so those aren't checked.", "formation_energy_from_the_elements_in_mid_gap": {"VASP_eV": -0.38, "dft_eV": -0.43, "difference_as_percent": -13.1}, "search_by_charge": {"+1": "It found no state more than 0.05 eV lower."}}}, "HSE06": {"method": {"name": "HSE06 supercell at one k-point, with the atoms relaxed from where r²SCAN left them after a search in PBEsol, and corrected for its size, with r²SCAN's changes of energy in a larger supercell of 160 atoms", "program": "Our DFT code, after the semilocal runs in VASP 6.6.1, with our own scripts for the search, the relaxations and the size correction", "known_error": "As it's run here, 19 levels of single donors were 0.10 eV from measured ones on average, or 32% of their mean depth. It gave no value for 1 more, which may be the harder ones. The tests of the method as it's run here weren't blind: the calculation, and our rules for which values count, were refined after results on those cases had been seen, though nothing was fitted to them. With an earlier build of VASP, no larger supercell and the atoms held, a blind test missed our pass mark on 20 donors, whose depths were 0.13 eV from measured ones on average (59% of the mean depth)."}, "values": {"host_band_gap_eV": 6.54, "stable_charges": [1, 0], "transition_levels": [{"charges": "+1/0", "rests_on": "a hydrogen-like model with r²SCAN's band mass", "above_valence_band_eV": 6.49, "below_conduction_band_eV": 0.05, "kind": "shallow donor"}]}}, "DD-RSH-CAM": {"method": {"name": "DD-RSH-CAM supercell at one k-point, with the atoms relaxed from where r²SCAN left them after a search in PBEsol, and corrected for its size, with r²SCAN's changes of energy in a larger supercell of 160 atoms", "program": "Our DFT code, after the semilocal runs in VASP 6.6.1, with our own scripts for the search, the relaxations and the size correction", "known_error": "As it's run here, 20 levels of single donors were 0.15 eV from measured ones on average, or 50% of their mean depth, and mostly too deep. The tests of the method as it's run here weren't blind: the calculation, and our rules for which values count, were refined after results on those cases had been seen, though nothing was fitted to them. With an earlier build of VASP, no larger supercell and the atoms held, a blind test missed our pass mark on 17 donors, whose depths were 0.19 eV from measured ones on average (79% of the mean depth)."}, "values": {"host_band_gap_eV": 8.53, "stable_charges": [1, 0], "transition_levels": [{"charges": "+1/0", "rests_on": "a hydrogen-like model with r²SCAN's band mass", "above_valence_band_eV": 8.47, "below_conduction_band_eV": 0.05, "kind": "shallow donor"}]}}}, "agreement": "The functionals r²SCAN, HSE06 and DD-RSH-CAM agree that this defect can turn positive (a donor level), and that it is stable at a charge of +1 and 0. A level counts here however deep it is, and needn't dope the crystal. The one level that can be compared is (+1/0): r²SCAN, HSE06 and DD-RSH-CAM make it shallow by the same hydrogen-like model, and differ by under 1% of the gap. These results aren't independent: the hybrids start from r²SCAN's structures and spins, or from each other's, and try no other charge, and r²SCAN takes HSE06's band edges.", "formation_energy_from_the_elements_in_mid_gap": {"about": "The guest comes from its element at 0 K, and any atom that it replaces returns to its own, so no compound limits their chemical potentials. The Fermi level is in the middle of HSE06's gap, and each method has its own lowest charge there. The elements have r²SCAN's structures and magnetic orders in each method, but for weak moments and moves worth under 0.05 eV, and any change that r²SCAN found in a larger supercell is added in each. Unless it's noted otherwise, the r²SCAN and rev-vdW-DF2 values are VASP's, shifted by our DFT code's difference from it on single points in r²SCAN. The HSE06 value comes from the same code and supercells as its levels, with no dispersion forces. The rev-vdW-DF2 value comes from single points in VASP on r²SCAN's structures and spins, at each charge within 0.5 eV of the lowest in r²SCAN. HSE06's and rev-vdW-DF2's formation energies haven't been checked against measurements.", "r²SCAN": {"program": "VASP, shifted towards our DFT code", "charge": 1, "energy_eV": -0.43}, "HSE06": {"program": "our DFT code", "charge": 1, "energy_eV": -0.49, "by_charge_with_fermi_level_at_valence_band_top_eV": {"+1": -3.75}}, "rev-vdW-DF2": {"program": "VASP, shifted towards our DFT code", "charge": 1, "energy_eV": -0.42}, "agreement": {"on_the_sign": "they agree", "spread_eV": 0.07, "spread_as_percent_of_the_mean_size": 16}}, "explaining_quantities": {"about": "These are for the first supercell, and the charges that came out stable, except those whose energy is only an estimate. Each functional relaxes from the last one's structure, and stops once it's predicted to gain under 8 meV more (16 in r²SCAN, after its first step), so distances may be a few hundredths of an Å off its own minimum, or still the last one's. One k-point can split bonds that should be equal, by as much as 6% for a soft centre in a narrow gap, and so a splitting of that size doesn't show a real distortion. A guest's move off its site may be false too. Orbitals are Kohn–Sham ones at the supercell's one k-point, which misses the band edges, and count from that functional's own valence-band top with no correction for the cell's charge, so they aren't transition levels. The nearest atoms needn't all be bonded.", "host_band_edges_on_r²SCAN's_structure_with_the_mean_potentials_aligned": {"r²SCAN": {"valence_band_top_eV": 0.0, "conduction_band_bottom_eV": 5.66}, "HSE06": {"valence_band_top_eV": -0.84, "conduction_band_bottom_eV": 5.7}}, "host_static_permittivity_in_r²SCAN_principal_values": [9.8, 9.8, 9.8], "r²SCAN": {"moments_and_shares": "within VASP's atomic spheres", "nearest_atoms_of_the_replaced_atom_Å": {"O": [2.1, 2.1, 2.1, 2.1, 2.1, 2.1]}, "by_charge": {"+1": {"no_atom_moved_in_this_functional": true, "nearest_atoms_Å": {"O": [1.97, 1.97, 1.98, 1.98, 1.98, 1.98]}, "guest_off_its_site_Å": 0.0, "largest_move_of_a_host_atom_Å": 0.13, "the_cell's_moment_μB": 0, "highest_filled_orbital": {"eV": -0.19, "percent_on_the_guest": 0}, "lowest_empty_orbital": {"eV": 6.19, "percent_on_the_guest": 2}}}}, "HSE06": {"moments_and_shares": "Hirshfeld's and Voronoi's, in our DFT code", "nearest_atoms_of_the_replaced_atom_Å": {"O": [2.1, 2.1, 2.1, 2.1, 2.1, 2.1]}, "by_charge": {"+1": {"no_atom_moved_in_this_functional": true, "nearest_atoms_Å": {"O": [1.97, 1.97, 1.98, 1.98, 1.98, 1.98]}, "guest_off_its_site_Å": 0.0, "largest_move_of_a_host_atom_Å": 0.13, "the_cell's_moment_μB": 0, "highest_filled_orbital": {"eV": -0.21, "percent_on_the_guest": 0}, "lowest_empty_orbital": {"eV": 7.09, "percent_on_the_guest": 2}}}}, "DD-RSH-CAM": {"moments_and_shares": "Hirshfeld's and Voronoi's, in our DFT code", "nearest_atoms_of_the_replaced_atom_Å": {"O": [2.1, 2.1, 2.1, 2.1, 2.1, 2.1]}, "by_charge": {"+1": {"nearest_atoms_Å": {"O": [1.96, 1.96, 1.96, 1.96, 1.96, 1.96]}, "guest_off_its_site_Å": 0.0, "largest_move_of_a_host_atom_Å": 0.14, "the_cell's_moment_μB": 0, "highest_filled_orbital": {"eV": -0.2, "percent_on_the_guest": 0}, "lowest_empty_orbital": {"eV": 9.15, "percent_on_the_guest": 2}}}}}, "structure": {"host": {"relaxed_in": "r²SCAN", "relaxed_by": "our DFT code", "cell": {"a": 4.204}, "sites": [["Mg", "4a", 0, 0, 0], ["O", "4b", 0.5, 0.5, 0.5]], "starting_structure": "a measured one from the Crystallography Open Database"}, "defect_in_r²SCAN": {"supercell_vectors_Å": [[-6.306, 4.204, 6.306], [-6.306, -6.306, 4.204], [6.306, 4.204, 6.306]], "the_16_nearest_atoms_from_the_guest_by_charge_Å": {"+1": [["O", -1.97, 0.0, 0.0], ["O", 1.97, 0.0, 0.0], ["O", 0.0, 0.0, 1.98], ["O", 0.0, 1.98, 0.0], ["O", 0.0, 0.0, -1.98], ["O", 0.0, -1.98, 0.0], ["Mg", -2.11, 0.0, 2.11], ["Mg", 0.0, 2.11, 2.11], ["Mg", -2.11, 2.11, 0.0], ["Mg", 2.11, 2.11, 0.0], ["Mg", 0.0, 2.11, -2.11], ["Mg", -2.11, 0.0, -2.11], ["Mg", 2.11, 0.0, 2.11], ["Mg", 0.0, -2.11, 2.11], ["Mg", -2.11, -2.11, 0.0], ["Mg", 0.0, -2.11, -2.11]]}}}, "notes": {"on all the methods": ["Charges from +1 to −1 were calculated, in a supercell of 78 atoms whose images lie 9.9 Å apart. There, at one mean-value k-point, away from Γ, VASP relaxed 14 defect structures with PBEsol, and then, with r²SCAN, the best at each charge that the defect held. A relaxation stops, often at its first step in the second functional, once it is predicted to gain under 4 meV more in the first or 8 meV in the second (16 after its first step), and that gain is counted. One that runs out of steps may have up to 50 meV left. The size correction (after Kumagai and Oba) uses a static permittivity of 9.8. Of the structures in PBEsol, 4 began from random distortions, at a charge of +1. Where PBEsol left other forms near the best there, the lowest few were relaxed in r²SCAN too. That stage found no clearly lower state that is counted.", "At a charge of −1 the extra electrons spread widely from each of the search's usual starting structures that settled in PBEsol, whose conduction band lies too low. So three distorted starting structures were relaxed again at a k-point where that band lies 1.20 eV higher. The lowest structure that kept those electrons localised was relaxed in r²SCAN at the usual k-point, and kept them there too.", "Only the nearest neighbours are listed, so longer bonds may be left out.", "Every value leaves out spin–orbit coupling, which in r²SCAN hardly changes the host's gap.", "The host was relaxed with its symmetry kept. On a coarser k-mesh that both codes took, VASP's gap with the supercell's PAW files differs from our DFT code's in HSE06 by −0.033 eV (−0.5%), and in DD-RSH-CAM by −0.105 eV (−1.2%). The conduction-band bottom is set by our DFT code's gap, so depths below it from VASP's cells would change by as much against VASP's own.", "DD-RSH-CAM's share of exact exchange comes from the electronic permittivity in r²SCAN, and wasn't made self-consistent. Fitted to the screening in the random-phase approximation on r²SCAN's bands, its inverse range is 1.47 Å⁻¹.", "The search can still miss a lower structure. In 91 settled defects of a random sample, twelve further random starting structures at each charge that they held lowered the least energy at some Fermi level by over 0.1 eV in 11, in r²SCAN's first supercell. The median of those falls was 0.4 eV (17% of the gap), and the largest 1.9 eV. Counting unstable charges too, 27 of 424 states fell by over 0.1 eV. This record's values include no such further random structures.", "To scale any error here, 0.1 eV is 1.5% of this crystal's gap in HSE06. The tests and other runs of ours that the methods' notes cite mostly used earlier builds of the programs."], "on r²SCAN": ["Aligned by the mean electrostatic potential, HSE06's valence-band top lies 0.84 eV below r²SCAN's, and its conduction-band bottom 0.04 eV above r²SCAN's, whose gap is 5.66 eV with the supercell's settings. Unless it is said below, a deep level stays put while those edges move, so its depth changes by that edge's shift.", "With r²SCAN, VASP also relaxed the states that are stable or nearly so in a larger supercell, of 160 atoms whose images lie 12.6 Å apart, and corrected them likewise. That changed their energies by −0.02 eV at +1. The results include those changes, while the structures are the first cell's. Any other charge takes the change of the nearest one that was repeated. Counting from the valence-band top, the first cell alone gave (+1/0) shallow, about 0.052 eV from the conduction-band bottom by a hydrogen-like model.", "The level (+1/0) is shallow: no deeper state of its electron was found by a search that began in PBEsol, and a hydrogen-like model with a calculated band mass of 0.37 free-electron masses binds it by roughly 0.052 eV.", "At a charge of +1, it has 6 O at 1.98 Å, where Mg had 6 O at 2.10 Å.", "With the Fermi level at the valence-band top, the formation energy is 10.57 eV at a charge of −1. By these runs that charge is never stable, and in a larger cell the defect may not keep it.", "O₂ is taken as no richer than at 1000 K and 1 bar, and all else is at 0 K. With the Fermi level less than 4.04 eV above the valence-band top its energy is below zero, so it would form until it had pushed the Fermi level back.", "HSE06 often makes so wide a gap too narrow, by a few tenths of an eV or, in the widest, by over 2 eV, so levels may lie further from one edge or both than is given, and one just inside the true gap may be missed. The edges' error also passes into the formation energies of charged states, and of those with a shallow or localised carrier.", "The chemical potentials rest on energies at 0 K in r²SCAN, by our DFT code, of the elements, the host and any competing phases, each relaxed within its symmetry and searched for lower magnetic states in small cells. Those phases were picked from lists of known and predicted crystals by earlier calculations and learned potentials' estimates, so one may have been missed. Unmeasured cells that seem to be only the host with a little of the guest weren't counted."], "on HSE06": ["Our DFT code then relaxed the perfect cell and three of the defect's structures in HSE06, on the same lattice. The perfect cell's atoms hardly moved. The valence-band top is the perfect cell's highest level, moved by HSE06's step from its k-point to the true top, and the gap of 6.5 eV is HSE06's by our DFT code.", "At each structure's end our DFT code searched for a lower electronic state, with the net spin free. The atoms were held in that search, so it can miss a state that is lower only once they have moved. For the states that count it found none more than 0.03 eV lower.", "With r²SCAN, VASP also relaxed the states that are stable or nearly so in a larger supercell, of 160 atoms whose images lie 12.6 Å apart, and corrected them likewise. That changed their energies by −0.02 eV at +1. HSE06 wasn't run in that cell, and its energies at those charges are given the same changes. Any other charge takes the change of the nearest one that was repeated.", "As the Fermi level rises through the gap, the defect's charge goes from +1 to 0. (+1/0) is shallow: no deeper state of its electron was found, and a hydrogen-like model with a calculated band mass of 0.37 free-electron masses binds it by roughly 0.052 eV. No negative state was found to be stable in the gap.", "Counting from the valence-band top, the study from r²SCAN's energies, in the same gap, has (+1/0) shallow, about 0.052 eV from the conduction-band bottom by a hydrogen-like model.", "At a charge of +1, it has 6 O at 1.98 Å, where Mg had 6 O at 2.10 Å.", "In HSE06 some of the charge is in a band at a charge of 0, so that state is left out.", "The defect's own relaxation in HSE06 gained 0.00 eV at +1 and 0.03 eV at −1.", "These further numbers aren't settled. A state at a charge of 0 isn't counted, since some of the charge is in a band. If it is counted, then by HSE06's own states, at +1, 0 and −1, (+1/0) lies 0.22 eV inside the conduction band. The energy of so spread an electron depends on the cell. At its one k-point, the perfect crystal's lowest empty level lies 0.71 eV above the conduction-band bottom, and the electron gains up to 0.18 eV by exchange with itself.", "A shallow level's depth isn't the hybrid's own, since the model takes the mass and permittivity that the study in r²SCAN used. HSE06 often makes so wide a gap too narrow, by a few tenths of an eV or, in the widest, by over 2 eV, so levels may lie further from one edge or both than is given, and one just inside the true gap may be missed."], "on DD-RSH-CAM": ["Our DFT code then relaxed the perfect cell and three of the defect's structures in DD-RSH-CAM, on the same lattice. The perfect cell's atoms hardly moved. The valence-band top is the perfect cell's highest level, moved by DD-RSH-CAM's step from its k-point to the true top, and the gap of 8.5 eV is DD-RSH-CAM's by our DFT code. DD-RSH-CAM's share of exact exchange falls from 100% at short range to 33% at long range, which is the inverse of the crystal's electronic permittivity, and is half way between at 0.3 Å.", "At each structure's end our DFT code searched for a lower electronic state, with the net spin free. The atoms were held in that search, so it can miss a state that is lower only once they have moved. For the states that count it found none more than 0.03 eV lower.", "With r²SCAN, VASP also relaxed the states that are stable or nearly so in a larger supercell, of 160 atoms whose images lie 12.6 Å apart, and corrected them likewise. That changed their energies by −0.02 eV at +1. DD-RSH-CAM wasn't run in that cell, and its energies at those charges are given the same changes. Any other charge takes the change of the nearest one that was repeated.", "As the Fermi level rises through the gap, the defect's charge goes from +1 to 0. (+1/0) is shallow: no deeper state of its electron was found, and a hydrogen-like model with a calculated band mass of 0.37 free-electron masses binds it by roughly 0.052 eV. No negative state was found to be stable in the gap (though the crossing (+1/−1) lies only 0.07 eV inside the conduction band).", "Counting from the valence-band top, the study from r²SCAN's energies, in HSE06's gap of 6.5 eV, has (+1/0) shallow, about 0.052 eV from the conduction-band bottom by a hydrogen-like model.", "At a charge of +1, it has 6 O at 1.96 Å, where Mg had 6 O at 2.10 Å.", "At a charge of −1 it can rearrange, but the best such structure that was found misses being stable by 0.19 eV where it comes nearest: it has 3 O at 1.95 Å, where Mg had 6 O at 2.10 Å (of which 3 O are now 2.58 Å away), and lies 0.3 Å off the site.", "In DD-RSH-CAM some of the charge is in a band at a charge of 0, so that state is left out.", "The defect's own relaxation in DD-RSH-CAM gained 0.01 eV at +1 and 0.14 eV at −1.", "These further numbers aren't settled. A state at a charge of 0 isn't counted, since some of the charge is in a band. If it is counted, then by DD-RSH-CAM's own states, at +1, 0 and −1, (+1/0) lies 0.21 eV below the conduction-band bottom. The energy of so spread an electron depends on the cell. At its one k-point, the perfect crystal's lowest empty level lies 0.76 eV above the conduction-band bottom, and the electron gains up to 0.66 eV by exchange with itself.", "A shallow level's depth isn't the hybrid's own, since the model takes the mass and permittivity that the study in r²SCAN used. In our tests on oxides of Zn, Cd or main-group metals, DD-RSH-CAM's gap was usually wider than the measured one, in nine of them by 0.7 eV on average. So this gap may be too wide, and levels may lie nearer one edge or both than is given."]}, "run_times": ["HSE06 single point, with a search for lower states, in our DFT code (78 atoms): 170 s on 8 vCPUs (AMD EPYC).", "HSE06 relaxation, with a search for lower states, in our DFT code (78 atoms): 87 s on 8 vCPUs (AMD EPYC).", "HSE06 band edges of the host in our DFT code (2 atoms): 5 s on 16 vCPUs (AMD EPYC).", "HSE06 relaxation, with a search for lower states, in our DFT code, 3 runs (78 atoms): 11 to 13 s each on one H200.", "DD-RSH-CAM single point, with a search for lower states, in our DFT code (78 atoms): 275 s on 8 vCPUs (AMD EPYC).", "DD-RSH-CAM relaxation, with a search for lower states, in our DFT code (78 atoms): 150 s on 8 vCPUs (AMD EPYC).", "DD-RSH-CAM band edges of the host in our DFT code (2 atoms): 6 s on 16 vCPUs (AMD EPYC).", "DD-RSH-CAM relaxation, with a search for lower states, in our DFT code, 3 runs (78 atoms): 18 to 24 s each on one H200.", "HSE06 single point of a reference in our DFT code, 2 runs (1 to 2 atoms): 11 to 24 s each on 8 vCPUs (AMD EPYC).", "r²SCAN single point, with a search for lower states, in our DFT code, 2 runs (78 atoms): 34 to 38 s each on 8 vCPUs (AMD EPYC).", "r²SCAN single point of a reference in our DFT code, 2 runs (1 to 2 atoms): 3 to 4 s each on 8 vCPUs (AMD EPYC)."]}